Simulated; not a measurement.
{"formula": "Mn0.25Fe0.75SiO3", "space_group": "P2_1/c", "property": "random alloy", "of": {"alloy": "Mn1-xFexSiO3", "x": 0.75}, "method": {"name": "r²SCAN+U (U = 2.5 eV on Fe and 1.7 eV on Mn) on a special quasirandom cell of 80 atoms, at 0 K and without the entropy of mixing; the gap is HSE06's without spin–orbit coupling, from that cell's highest filled level to its lowest empty one", "program": "The DFT code, and icet 4.0 for the arrangement", "known_error": "In our tests on 44 magnetic insulators of 3d metals, HSE06 missed the measured gap, mostly an edge of absorption, by 0.7 eV on average, and was usually too wide."}, "notes": ["The gap is that of one small arrangement, whose outermost levels may lie on a few atoms, so it can differ in a larger cell.", "In our tests two codes' mixing energies differed by up to 1.3 meV per atom, which here would be 0.03 eV in the interaction parameter.", "r²SCAN+U can choose the wrong magnetic order for an end member, or give one to a crystal that really has none.", "The cell holds only 4 Mn atoms, so it is a rough stand-in for a random alloy.", "Mn is spread evenly over 2 kinds of site, though real atoms may prefer one.", "The formation energy is relative to Fe's fitted energy, Mn's fitted energy, diamond Si and O₂'s fitted energy."], "structure": {"cell": {"a": 9.518, "b": 9.131, "c": 5.271, "beta": 103.2}, "sites": [[{"Mn": 0.25, "Fe": 0.75}, "4e", 0.2443, 0.0132, 0.4718], [{"Mn": 0.25, "Fe": 0.75}, "4e", 0.2495, 0.6537, 0.4774], ["Si", "4e", 0.0525, 0.166, 0.8082], ["Si", "4e", 0.4541, 0.1616, 0.2453], ["O", "4e", 0.1041, 0.2057, 0.1234], ["O", "4e", 0.1225, 0.6635, 0.766], ["O", "4e", 0.1319, 0.0191, 0.7499], ["O", "4e", 0.3718, 0.6596, 0.189], ["O", "4e", 0.3743, 0.0055, 0.2127], ["O", "4e", 0.3953, 0.2347, 0.4887]], "relaxed_in": "r²SCAN+U", "starting_structure": "one between the relaxed MnSiO3 and FeSiO3, both begun in the structure of MnSiO3, which is a measured one from the Crystallography Open Database"}, "values": {"band_gap_eV": 3.27, "mixing_energy_meV_per_atom": 1.3, "interaction_parameter_eV_per_shared_site": 0.036, "formation_energy_eV_per_atom": -2.534, "net_spin_moment_μB_per_atom": 0.0, "mean_sizes_of_spin_moments_in_atomic_spheres_μB": {"Fe": 3.43, "Mn": 4.19}, "density_g_per_cm3": 3.92, "volume_Å3_per_atom": 11.15, "volume_above_vegards_law_percent": 0.0}, "ground_state": {"method": "r²SCAN+U", "program": "dft", "energy_above_hull_meV_per_atom": 3}, "notes_on_the_results": {"notes": ["The cell's spins were started in the antiferromagnetic order that was found for FeSiO3, with its ions' orbitals filled as in the end members. No other start was tried, so a lower state may exist, and a real alloy's spins may be disordered. The mixing energy is taken from each end member's own lowest state, which for MnSiO3 is antiferromagnetic.", "The search for the arrangement kept half of the Fe atoms on the sites of each direction of spin, as a random alloy has them on average. The cell is partly ordered, since its pairs' correlations miss a random alloy's by up to 0.75, so its mixing energy may differ from a random alloy's.", "The structure is the supercell's average, in MnSiO3's symmetry, and the atoms lie up to 0.08 Å from its sites. A learned potential took the relaxation's first steps, and DFT finished it."]}, "run_times": {"this_property": ["The learned potential PET-OMat, first guess at the structure, which DFT may not use, 2 runs (40 atoms): 10 to 13 s each on 4 vCPUs (Intel Xeon).", "r²SCAN+U single point, 4 runs (40 atoms, spin-polarised): from 31 s (20 k-points) to 4.6 min (84 k-points) on 4 vCPUs, summing to 9.0 min.", "r²SCAN+U single point, 58 runs (spin-polarised): from 8 s (40 atoms, 24 k-points, light settings) to 14 min (80 atoms, 4×4×4 k-mesh) on 16 vCPUs, summing to 32 min.", "r²SCAN+U relaxation, 3 runs (40 atoms, spin-polarised): from 51 s (16 k-points, 6 steps) to 5.4 min (24 k-points, 9 steps) on 4 vCPUs, summing to 7.3 min.", "r²SCAN+U relaxation, 3 runs (spin-polarised): from 31 s (40 atoms, 24 k-points, 7 steps) to 7.5 min (80 atoms, 18 k-points, 7 steps) on 16 vCPUs, summing to 9.6 min.", "r²SCAN+U single point with band energies, 3 runs (spin-polarised): from 84 s (40 atoms, 84 k-points, bands at 67 k-points) to 11 min (80 atoms, 4×4×4 k-mesh, bands at 36 k-points) on 16 vCPUs, summing to 23 min.", "r²SCAN+U single point with band energies (40 atoms, 84 k-points, bands at 21 k-points, spin-polarised): 7.5 min on 4 vCPUs (Intel Xeon Platinum 8259CL).", "r²SCAN+U single point with band energies (40 atoms, 84 k-points, bands at 10 k-points, spin-polarised): 5 s on one H100 GPU.", "r²SCAN+U single point, 60 runs (spin-polarised): from 11 s (40 atoms, 24 k-points, light settings) to 5.1 min (40 atoms, 84 k-points) on 16 vCPUs, summing to 45 min.", "r²SCAN+U single point, 3 runs (40 atoms, light settings): from 21 s (24 k-points) to 81 s (12 k-points, spin-polarised) on 4 vCPUs (Intel Xeon), summing to 2.3 min.", "r²SCAN+U search for the lowest filling of the orbitals, 2 runs (40 atoms, 6 k-points, spin-polarised, light settings): 1.8 to 6.0 min each on 4 vCPUs (Intel Xeon).", "r²SCAN+U relaxation (40 atoms, 24 k-points, spin-polarised, 7 steps): 25 s on 16 vCPUs (AMD EPYC).", "r²SCAN+U single point with band energies, 2 runs (40 atoms, 84 k-points, spin-polarised): 2.1 min (bands at 10 k-points) and 2.8 min (bands at 66 k-points) on 16 vCPUs (Intel Xeon).", "The learned potential PET-OMat, relaxations of the shaken end members, with the choice of their supercell (80 atoms): 79 s on 4 vCPUs (Intel Xeon).", "icet and the learned potential PET-OMat, search for a special quasirandom structure, and its relaxation to start DFT from, 2 runs (80 atoms): 43 to 50 s each on 4 vCPUs.", "HSE06 single point with band energies (80 atoms, 8 k-points, bands at 1 k-point, spin-polarised): 6.1 min on 32 vCPUs (Intel Xeon).", "Together these used 36 vCPU-hours and 5 s of an H100.", "Its runs, timed or not, include those on its pure end members."]}}